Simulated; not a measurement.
{"formula": "NiPtIrO6", "space_group": "P-31c", "property": "magnetic moments under pressure", "method": {"name": "r²SCAN+U (U = 2.4 eV on Ni), from cells of slightly less and more volume with the shape and atoms relaxed, at 0 K", "program": "dft", "known_error": "In our tests of r²SCAN on three strongly magnetic metals, the net moment's fall with pressure was within 12% of the measured one in two of them, but three times too small in YFe₂, and in 29 crystals whose d ln m/d ln V was 1 or more, another meta-GGA found no magnetic order in half, and typically differed by a factor of two in the rest."}, "notes": ["The values leave out spin–orbit coupling.", "The remaining notes are on the crystal's structure and ground state.", "The magnetic orders were compared without spin–orbit coupling, which is strong on Ir, and can change which is lowest.", "r²SCAN+U can choose the wrong magnetic order, or give one to a crystal that really has none."], "caution": "The crystal's structure or ground state is in some doubt; see the notes after the results.", "values": {"log_moment_slope_with_log_volume": 0.38, "hydrostatic_bulk_modulus_GPa": 146}, "structure": {"cell": {"a": 5.092, "c": 8.625}, "sites": [["Ni", "2b", 0, 0, 0], ["Pt", "2c", "1/3", "2/3", 0.25], ["Ir", "2d", "2/3", "1/3", 0.25], ["O", "12i", 0.008, 0.3525, 0.6277]], "relaxed_in": "r²SCAN+U (U = 2.4 eV on Ni)", "starting_structure": "a calculated one from the Alexandria database"}, "ground_state": {"method": "r²SCAN+U", "program": "dft", "energy_above_hull_meV_per_atom": 91, "magnetic_order": "ferrimagnetic", "kind_of_order_is_decided_in_this_method": false}, "notes_on_the_results": {"notes": ["With 2% less and more volume (steps of 0.02 in ln V), and the shape and atoms relaxed, in the same magnetic order, the pressure changes by +3.06 and −2.77 GPa, which is a bulk modulus of 146 GPa. Each 1% of volume changes a by 0.18% and c by 0.64%.", "The integral of the spin density's size, which is 0.50 μB per atom, changes by −0.81% when squeezed and by +0.73% when stretched, so d ln m/d ln V is 0.38. The net moment doesn't change.", "The remaining notes are on the crystal's structure and ground state.", "The magnetic order is undecided, since the lowest states are too close to rank with confidence.", "The gap depends on the order: in r²SCAN+U and on the same k-points, another state, with opposed spins and no net moment, has a gap of 0.28 eV.", "The Ni and Ir ions lie on a symmetry axis and, by a rough count from the net moment, may have their d level partly filled, and no run started from a Jahn–Teller distortion that alternates from ion to ion. So r²SCAN+U could have missed a gap that needs such a distortion, or an order of the orbitals or charges.", "The crystal comes out as a metal with its U, which suits insulators: a U favours moments, and an order of charges or orbitals that would open a gap can be missed.", "Spin–orbit coupling takes the ground state's density of states at the Fermi level from 0.13 to 0.25 per eV per atom."]}, "run_times": {"this_property": ["r²SCAN+U relaxation in a fixed cell, 5 runs (18 atoms, 600 k-points, spin-polarised): from 23 s (1 step) to 43 s (4 steps) on 16 vCPUs (AMD EPYC), summing to 2.7 min."]}}